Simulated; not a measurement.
{"formula": "Li4Fe3V3Sb2O16", "space_group": "P1", "property": "a calculation that gave no result", "of": {"calculation": "the spins' linear response", "settings": {"transition": "Curie", "functional": "r2SCAN"}}, "method": {"name": "the spins' linear response, for the crystal as relaxed in r²SCAN+U (U = 2.5 eV on Fe and 1 eV on V)", "program": "dft"}, "notes": ["The remaining notes are on the crystal's structure and ground state.", "In our tests on oxides, the gap in r²SCAN with a U missed measured ones by 0.5 eV on average, and was about as often too wide as too narrow.", "r²SCAN+U can choose the wrong magnetic order, or give one to a crystal that really has none."], "structure": {"cell": {"a": 5.907, "b": 5.912, "c": 9.651, "alpha": 90.01, "beta": 89.95, "gamma": 119.99}, "sites": [["Li", "1a", 0, 0, 0], ["Li", "1a", -0.0011, 0.0103, 0.5001], ["Li", "1a", 0.3278, 0.6698, 0.4139], ["Li", "1a", 0.6614, 0.3351, 0.9143], ["Fe", "1a", 0.6565, 0.8287, 0.7238], ["Fe", "1a", 0.8203, 0.6598, 0.2252], ["Fe", "1a", 0.8326, 0.1758, 0.223], ["V", "1a", 0.1689, 0.3519, 0.7256], ["V", "1a", 0.1706, 0.8354, 0.7256], ["V", "1a", 0.3439, 0.174, 0.2272], ["Sb", "1a", 0.3303, 0.6695, -0.0007], ["Sb", "1a", 0.6642, 0.3386, 0.4997], ["O", "1a", 0.0025, 0.0067, 0.3135], ["O", "1a", 0.0025, 0.0081, 0.8134], ["O", "1a", 0.0326, 0.5136, 0.8568], ["O", "1a", 0.1669, 0.3347, 0.1047], ["O", "1a", 0.1614, 0.8312, 0.1052], ["O", "1a", 0.3269, 0.671, 0.6168], ["O", "1a", 0.3298, 0.177, 0.6049], ["O", "1a", 0.4697, 0.9655, 0.8564], ["O", "1a", 0.4824, 0.5251, 0.8597], ["O", "1a", 0.5149, 0.4871, 0.3609], ["O", "1a", 0.5083, 0.0414, 0.3571], ["O", "1a", 0.6596, 0.3325, 0.1167], ["O", "1a", 0.6623, 0.8373, 0.1055], ["O", "1a", 0.8266, 0.1698, 0.6049], ["O", "1a", 0.8352, 0.674, 0.6045], ["O", "1a", 0.9585, 0.4827, 0.3577]], "relaxed_in": "r²SCAN+U (U = 2.5 eV on Fe and 1 eV on V)", "starting_structure": "a calculated one from the Materials Project"}, "ground_state": {"method": "r²SCAN+U", "program": "dft", "energy_above_hull_meV_per_atom": 23, "magnetic_order": "ferrimagnetic"}, "notes_on_the_results": {"notes": ["The calculation in r²SCAN gave no ordering temperature. The response leaves out the U with which the crystal was relaxed. The response didn't end in the time that it was given, so there are no values.", "The remaining notes are on the crystal's structure and ground state.", "The crystal's structure is within 0.1 Å of space group Cm."]}, "run_times": {"this_calculation": ["r²SCAN single point (28 atoms, 60 k-points, spin-polarised, light settings): 47 s on 16 vCPUs (Intel Xeon).", "r²SCAN single point with exchange couplings, unfinished (28 atoms, 378 k-points, spin-polarised): 5.0 h on 32 vCPUs (Intel Xeon).", "Together these used 160 vCPU-hours."]}}